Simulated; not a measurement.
{"formula": "Cs2CaYbP2", "space_group": "P-4m2", "property": "band gap", "method": {"name": "HSE06, without phonons or spin–orbit coupling, but for the values that name the coupling", "program": "dft", "known_error": "In our tests on two compounds of divalent ytterbium, HSE06's gap without spin–orbit coupling was 0.3 and 0.85 eV narrower than the measured one."}, "notes": ["HSE06's band edges were sought on its k-mesh, at points where the ground state's bands lie at or near their edges, and where its own levels pointed to a narrower gap. So a place that symmetry doesn't fix is usually taken from those bands, and is only rough.", "The change that spin–orbit coupling makes to the gap is from HSE06 made self-consistent with it.", "HSE06 puts ytterbium's filled 4f levels too high, so a gap that starts from them is too narrow, and far too narrow with the coupling.", "Coordinates of k are in the reciprocal axes of the conventional cell.", "The remaining notes are on the crystal's structure and ground state.", "r²SCAN binds trivalent Yb too weakly, by about 0.6 eV for each Yb atom beyond its usual error, and divalent YbCl₂ by 0.4, in our tests against measurement."], "caution": "The crystal's structure or ground state is in some doubt; see the notes after the results.", "structure": {"cell": {"a": 5.018, "c": 8.023}, "sites": [["Cs", "2g", 0, 0.5, 0.3772], ["Ca", "1a", 0, 0, 0], ["Yb", "1b", 0.5, 0.5, 0], ["P", "2g", 0, 0.5, 0.8286]], "relaxed_in": "r²SCAN+rVV10", "starting_structure": "a calculated one from the Open Quantum Materials Database"}, "values": {"band_gap_eV": 1.44, "gap_type": "indirect", "valence_top_at": "near k = (0.5, 0.17, 0)", "conduction_bottom_at": "Γ", "least_direct_gap_eV": 1.5, "least_direct_gap_at": "Γ", "band_gap_with_spin_orbit_eV": 0.9, "valence_top_with_spin_orbit_at": "near k = (0.33, 0.33, 0.5)", "least_direct_gap_with_spin_orbit_eV": 0.93}, "ground_state": {"method": "r²SCAN+rVV10", "program": "dft", "energy_above_hull_meV_per_atom": 17, "band_gap_eV": 0.0, "band_gap_with_spin_orbit_eV": 0.0, "magnetic_order": "none"}, "notes_on_the_results": {"notes": ["The structure was relaxed as a metal's, since r²SCAN+rVV10 leaves it no gap.", "The remaining notes are on the crystal's structure and ground state.", "r²SCAN puts ytterbium's filled 4f states too high, which often closes a gap. In that functional the crystal's electrons nearly fill whole bands, so the real one may well be a semiconductor.", "Spin–orbit coupling takes the ground state's density of states at the Fermi level from 0.34 to 0.00 per eV per atom."]}, "run_times": {"this_property": ["HSE06 single point with band energies (6 atoms, 72 k-points, bands at 3 k-points): 47 s on 16 vCPUs (AMD EPYC).", "r²SCAN+SOC single point with band energies (6 atoms, 128 k-points, with a search for the band edges over many further k-points): 12 s on 16 vCPUs (AMD EPYC).", "HSE06+SOC single point with band energies, 2 runs (6 atoms, 72 k-points): 4.8 min (bands at 2 k-points) and 5.3 min (bands at 3 k-points) on 16 vCPUs (AMD EPYC).", "r²SCAN single point, 2 runs (6 atoms): 8 s (75 k-points) and 20 s (432 k-points) on 4 vCPUs (AMD EPYC).", "r²SCAN single point with band energies (6 atoms, 216 k-points, bands at 121 k-points): 27 s on 4 vCPUs (AMD EPYC).", "Together these used 3.0 vCPU-hours."]}}